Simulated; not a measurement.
{"formula": "Cs2PbPoSe", "space_group": "P2_1/m", "property": "relaxed structure and formation energy", "method": {"name": "r²SCAN+rVV10", "program": "dft", "known_error": "On compounds with a large volume per atom in our tests, it missed measured formation enthalpies by 0.06 eV per atom and volumes by 1.7% on average."}, "notes": ["A learned potential took the relaxation's first steps, and DFT finished it. No distortion of lower symmetry was looked for, except any that an order of spins or orbitals brings, so the crystal may be unstable against one.", "The values with spin–orbit coupling rest on a further run, with no atom moved. All the others leave it out. In our tests on four compounds of Pb, formation energies lay 0.12 eV per atom below measured enthalpies on average without the coupling, and 0.03 below with it.", "The hull is built from a list of measured and predicted phases of these elements, in the same method. Most of those were relaxed by a learned potential and then loosely by DFT, which in a few left the potential's cell as it was.", "Without spin–orbit coupling, which lowers free atoms of Tl, Pb, Bi and Po, the cohesive energy is too high.", "The density takes Po's mass number as 209.", "A label such as Cs1 counts that element's sites, in the structure's order.", "Our list of phases has no other structure of this formula, so none was compared.", "Nearly all the compounds of Po from which the hull is built are copies of like elements' compounds, so a missing competing phase is likelier than usual.", "Polonium has no stable isotope, so this crystal is radioactive.", "Its two gaps alone don't show whether spin–orbit coupling has inverted the bands.", "Without spin–orbit coupling, the gap in r²SCAN+rVV10 of a compound of Pb, Bi or Po can be far wider than the real one, as it is in PbTe and Bi₂Te₃.", "With spin–orbit coupling a gap in r²SCAN+rVV10 is usually too narrow, unless the bands are inverted, so it needn't be nearer the real one than the gap without."], "values": {"formation_energy_eV_per_atom": -0.956, "energy_above_hull_meV_per_atom": 12, "cohesive_energy_eV_per_atom": 2.92, "band_gap_eV": 1.18, "gap_is_direct": false, "least_direct_gap_eV": 1.39, "density_g_per_cm3": 5.14, "volume_Å3_per_atom": 49.17, "magnetic_order": "none", "formation_energy_with_spin_orbit_eV_per_atom": -0.918, "band_gap_with_spin_orbit_eV": 0.77, "least_direct_gap_with_spin_orbit_eV": 0.93, "dimensions_of_bonding": 3, "is_polar": false, "nearest_neighbours_Å": {"Pb–Se": 2.67, "Pb–Po": 3.19, "Cs–Se": 3.5}, "neighbours": {"Cs1": "3 Se (1 at 3.50 and 2 at 3.61 Å), 1 Pb at 3.80 Å and 2 Po at 4.08 Å", "Cs2": "2 Se at 3.53 Å and 3 Po (1 at 3.84 and 2 at 3.95 Å)", "Pb": "1 Se at 2.67 Å and 2 Po at 3.19 Å", "Po": "2 Pb at 3.19 Å (97° apart) and 5 Cs (1 at 3.84, 2 at 3.95 and 2 at 4.08 Å)", "Se": "1 Pb at 2.67 Å and 5 Cs (1 at 3.50, 2 at 3.53 and 2 at 3.61 Å) [SePbCs₅ octahedron, angles 81 to 96°]"}, "shortest_distances_of_other_pairs_Å": {"Pb–Pb": 3.6}, "lowest_mixture_of_other_formulas": [{"formula": "Cs2PbPo2", "space_group": "Ibam", "share_of_atoms": 0.5, "formation_energy_eV_per_atom": -0.826, "structure_is_by_analogy": true}, {"formula": "Cs2PbSe2", "space_group": "C2/m", "share_of_atoms": 0.5, "formation_energy_eV_per_atom": -1.11, "structure_is_from": "our own calculations"}], "energy_above_that_mixture_meV_per_atom": 12}, "structure": {"cell": {"a": 9.936, "b": 4.768, "c": 10.644, "beta": 102.82}, "sites": [["Cs", "2e", 0.1365, 0.25, 0.3887], ["Cs", "2e", 0.2892, 0.25, 0.8987], ["Pb", "2e", 0.5157, 0.25, 0.3773], ["Po", "2e", 0.6369, 0.25, 0.7976], ["Se", "2e", 0.7773, 0.25, 0.3514]], "relaxed_in": "r²SCAN+rVV10", "before_relaxation": {"source": "a guess, made by putting other elements into another crystal's structure, with its cell estimated from like compounds, by learned potentials and a fit to DFT's volumes", "space_group": "P2_1/m", "cell": {"a": 10.114, "b": 4.826, "c": 10.69, "beta": 101.48}, "sites": [["Cs", "2e", 0.1469, 0.25, 0.3981], ["Cs", "2e", 0.2868, 0.25, 0.9077], ["Pb", "2e", 0.5256, 0.25, 0.3731], ["Po", "2e", 0.627, 0.25, 0.7938], ["Se", "2e", 0.7828, 0.25, 0.3393]]}}, "notes_on_the_results": {"notes": ["The formation energy is relative to bcc Cs, fcc Pb, simple cubic Po and trigonal Se.", "The relaxed crystal is itself among the listed phases, one built by analogy with a form of Cs₂PbTeSe.", "No moments survive from a start with parallel spins.", "The band gap is indirect, from a point near k = (0.49, 0.12, 0.03) to a point near k = (0.13, 0, −0.37). The least direct gap lies at Γ. Here k is in the reciprocal axes of the conventional cell."]}, "run_times": {"relaxation_and_ground_state": ["The learned potential PET-MAD, first guess at the structure, which DFT may not use (10 atoms): 14 s on 4 vCPUs (AMD EPYC).", "r²SCAN+rVV10 single point, 2 runs (10 atoms): 53 s (12 k-points) and 1.9 min (24 k-points, spin-polarised) on 4 vCPUs (Intel Xeon).", "r²SCAN+rVV10 relaxation, 2 runs (10 atoms): 17 s (80 k-points, 2 steps) and 1.8 min (24 k-points, 21 steps) on 16 vCPUs (AMD EPYC).", "r²SCAN+rVV10 single point with band energies, 3 runs (10 atoms, 24 k-points): from 9 s (bands at 51 k-points) to 17 s (bands at 30 k-points) on 16 vCPUs, summing to 36 s.", "r²SCAN+rVV10+SOC single point with band energies, 2 runs (10 atoms, 12 k-points): 82 s (bands at 14 k-points) and 7.4 min (with a search for the band edges over many further k-points) on 16 vCPUs.", "Together these used 3.3 vCPU-hours."]}}